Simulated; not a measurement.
{"formula": "NbO2", "space_group": "I4_1/a", "property": "sound speeds, the Debye temperature, and rough estimates of the thermal conductivity", "method": {"name": "Christoffel's equation for sound, starting from the crystal as relaxed in r²SCAN+D4", "program": "dft", "run_in": "r²SCAN+D4", "by_quantity": ["Debye temperature, longitudinal speed of sound, transverse speed of sound: r²SCAN+D4, from the elastic constants"], "in_general": "The elastic constants, from strained cells in the ground state's own method, give the speeds and the Debye temperature. Cahill's model gives the conductivity of a glass, and Slack's formula a rough one for the crystal, with no scattering calculated and the anharmonicity guessed from Poisson's ratio. In our test on 51 measured crystals, with r²SCAN's elastic constants, Slack's was typically off by a factor of 2.6, either way. The ground state's own program gives the stresses. Our own scripts fit the elastic constants to them, and apply the published formulas."}, "structure": {"origin_choice": 2, "cell": {"a": 13.7, "c": 5.982}, "sites": [["Nb", "16f", 0.1139, 0.1243, 0.4738], ["Nb", "16f", 0.1251, 0.3844, 0.2207], ["O", "16f", 0.0127, 0.3741, -0.0106], ["O", "16f", 0.0261, 0.3758, 0.5034], ["O", "16f", 0.125, 0.0239, 0.7486], ["O", "16f", 0.1251, 0.0128, 0.2572]], "relaxed_in": "r²SCAN+D4", "starting_structure": "a measured one from the Crystallography Open Database"}, "values": {"longitudinal_sound_speed_of_a_polycrystal_in_km/s": 7.83, "shear_sound_speed_of_a_polycrystal_in_km/s": 3.94, "Debye_mean_of_the_sound_speeds_in_km/s": 4.39, "highest_sound_speed_in_any_direction_in_km/s": 8.26, "lowest_sound_speed_in_any_direction_in_km/s": 3.03, "acoustic_impedance_of_a_polycrystal_in_MRayl": 46.3, "Debye_temperature_from_the_elastic_constants_in_K": 575, "least_lattice_thermal_conductivity_at_300_K_by_Cahill's_model_in_W/(m_K)": 1.31, "lattice_thermal_conductivity_at_300_K_by_Slack's_formula_in_W/(m_K)": 3.5}, "notes_on_the_results": {"notes": ["Sound, from the elastic constants by the DFT code's r²SCAN+D4: in a polycrystal 7.83 km/s lengthwise and 3.94 in shear, from a bulk modulus of 240 GPa, a shear modulus of 91.6 GPa and a density of 5.91 g/cm³. Its acoustic impedance is 46.3 MRayl.", "The three waves' speeds in km/s are 8.26, 3.94 and 3.03 along a; 8.20, 3.94 and 3.94 along c. Over all directions they range from 3.03 to 8.26.", "Debye temperature: 575 K, from a mean speed of 4.39 km/s, which is over the single crystal's directions and weights the slowest waves most.", "Cahill's model gives 1.31 W/(m K) at 300 K for the conductivity that its lattice would have as a glass, which is roughly the least that it could have.", "Slack's formula gives 3.5 W/(m K) at 300 K, for 48 atoms in the primitive cell and a Grüneisen parameter of 1.98, which is only guessed from Poisson's ratio, 0.33. No scattering of phonons was calculated.", "A scan of these strained cells with the program dftd4 found no sharp step in D4."]}, "run_times": {"this_calculation": ["r²SCAN+D4 relaxation in a fixed cell for the elastic constants, 5 runs (48 atoms, 160 k-points): from 52 s (2 steps) to 12 min (7 steps) on 16 vCPUs, summing to 37 min.", "r²SCAN+D4 single point for the elastic constants (48 atoms, 160 k-points): 19 s on 16 vCPUs (AMD EPYC).", "dftd4, D4 dispersion coefficients under strain (48 atoms): 2 s on 4 vCPUs (AMD EPYC).", "Together these used 10 vCPU-hours."]}}